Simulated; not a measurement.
{"formula": "Cu2FeGeSe4", "space_group": "I-42m", "property": "altermagnetism and spin splitting", "method": {"name": "r²SCAN", "program": "dft", "known_error": "Its classing of a given order agreed with a second analysis for all 137 antiferromagnets in our tests, so it is as sure as the calculated order and structure."}, "notes": ["These values belong to the calculated collinear order, which may well not be the real one, and another order would have others.", "In the calculated order, spins are opposed in half of the Fe–Fe pairs at 5.61 Å and in half at 6.79 Å. The real crystal's pattern can be another.", "The remaining notes are on the crystal's structure and ground state.", "r²SCAN can choose the wrong magnetic order, or give one to a crystal that really has none."], "caution": "The crystal's structure or ground state is in some doubt; see the notes after the results.", "structure": {"cell": {"a": 5.61, "c": 11.011}, "sites": [["Cu", "4d", 0, 0.5, 0.25], ["Fe", "2a", 0, 0, 0], ["Ge", "2b", 0, 0, 0.5], ["Se", "8i", 0.2519, 0.2519, 0.1279]], "relaxed_in": "r²SCAN", "starting_structure": "a calculated one from the Materials Project"}, "values": {"is_altermagnet": false, "largest_spin_moment_within_a_sphere_μB": 3.28}, "ground_state": {"method": "r²SCAN", "program": "dft", "energy_above_hull_meV_per_atom": 13, "magnetic_order": "antiferromagnetic"}, "notes_on_the_results": {"notes": ["It isn't an altermagnet, since a translation takes one spin's atoms to the other's, which makes the two spins' bands the same at every k-point. None of the orders that were searched is one.", "The remaining notes are on the crystal's structure and ground state.", "Without a U, the gap in r²SCAN of a compound with moments on an open d shell can be several times too narrow."]}}